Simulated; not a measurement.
{"formula": "C5H4O2N2", "space_group": "P2_1/m", "property": "refractive index and optical absorption", "method": {"name": "r²SCAN+rVV10 by independent particles, moved to HSE06's gap, without excitons, local fields, phonons or spin–orbit coupling", "program": "dft", "known_error": "In our tests on three crystals of molecules or rare-gas atoms the refractive index was 6 to 9% too high, partly because their relaxed cells are denser than the measured ones."}, "notes": ["Local fields, which are strong in a molecule or a molecular ion, would lower the index most along its bonds, and can halve the birefringence, though they hardly changed a carbonate's.", "The onsets rest on HSE06's gap, which is too narrow in such crystals, and leave out excitons, which lower a real edge and so take back much of that error, or reverse it. In our two tests, that gap lay 0.3 and 0.4 eV above the measured edge of absorption.", "Coordinates of k are in the reciprocal axes of the conventional cell.", "The remaining notes are on the crystal's structure and ground state.", "In a crystal of molecules, the gap in r²SCAN+rVV10 was typically 35 to 45% narrower than by G₀W₀ in our tests."], "structure": {"cell": {"a": 5.914, "b": 5.963, "c": 7.416, "beta": 111.28}, "sites": [["C", "2e", 0.0889, 0.25, 0.3326], ["C", "2e", 0.6377, 0.25, 0.0702], ["C", "2e", 0.6806, 0.25, 0.2666], ["C", "2e", 0.8055, 0.25, 0.8066], ["C", "2e", 0.8407, 0.25, 0.0178], ["H", "2e", 0.2702, 0.25, 0.4423], ["H", "2e", 0.4552, 0.25, 0.9636], ["H", "2e", 0.5346, 0.25, 0.3217], ["H", "2e", 0.9625, 0.25, 0.621], ["O", "2e", 0.0071, 0.25, 0.771], ["O", "2e", 0.6018, 0.25, 0.683], ["N", "2e", 0.067, 0.25, 0.1482], ["N", "2e", 0.906, 0.25, 0.3976]], "relaxed_in": "r²SCAN+rVV10", "starting_structure": "a measured one from the Crystallography Open Database"}, "values": {"refractive_index_at_long_wavelengths": 1.74, "electronic_permittivity": 3.03, "refractive_index_at_589_nm": 1.78, "refractive_index_at_589_nm_by_polarisation": {"along b": 1.49, "along a": 1.89, "perpendicular to the ab plane": 1.92}, "birefringence_at_long_wavelengths": 0.396, "birefringence_at_589_nm": 0.427, "abbe_number": 29, "onset_of_direct_absorption_at_1_per_μm_eV": 4.36, "onset_above_band_gap_eV": 0.03, "onset_of_direct_absorption_at_10_per_μm_eV": 5.25, "direct_absorption_at_589_nm_per_μm": 0, "efficiency_of_an_ideal_solar_cell_0.5_μm_thick_by_direct_absorption_percent": 0.0}, "ground_state": {"method": "r²SCAN+rVV10", "program": "dft", "energy_above_hull_meV_per_atom": 229, "magnetic_order": "none"}, "notes_on_the_results": {"notes": ["Every transition is moved up by 1.24 eV, which makes the least direct gap 4.33 eV, as in HSE06. That is also its band gap.", "The transition across r²SCAN+rVV10's least direct gap, at the zone-boundary point k = (0, 0, 0.5), is weak: its Kane energy 2|p|²/m is 0.04 eV, as a mean over polarisations. The first transition at that point whose mean Kane energy is 1 eV or more lies 1.12 eV higher.", "Some polarisation reaches 1 per μm at 4.33 eV, and at 5.23 eV all of them do, a spread of 0.90 eV. The first polarisation lies along b and the last at 45° from a, 90° apart.", "Up to 11 eV, the mean ε₂, smoothed by 0.1 eV, has 5 peaks, of which the lowest in energy and the most prominent are 0.36 at 4.7 eV, 5.0 at 6.8 eV, 2.9 at 7.9 eV and 1.6 at 8.7 eV.", "The remaining notes are on the crystal's structure and ground state.", "Its volume ends 8% smaller and its cell's b ends 6% shorter than in the measured structure from which it began. The calculation leaves out thermal and zero-point expansion."]}, "run_times": {"this_property": ["HSE06 single point with band energies (26 atoms, 24 k-points, bands at 5 k-points): 23 s on 16 vCPUs (Intel Xeon).", "r²SCAN+rVV10 single point with independent-particle optics (26 atoms, 72 k-points, 36-point k-mesh for the optics, 108 bands, k·p interpolation between the k-points): 21 s on 16 vCPUs (Intel Xeon).", "r²SCAN+rVV10 single point with independent-particle optics (26 atoms, 72 k-points, 1 k-point for the optics, 37 empty bands): 7 s on 16 vCPUs (AMD EPYC).", "Together these used 14 vCPU-minutes."]}}